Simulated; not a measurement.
{"formula": "TlF", "space_group": "P4/nmm", "property": "dielectric response", "method": {"name": "r²SCAN perturbation theory for the field, and r²SCAN+rVV10 finite displacements for the vibrations, at 0 K", "program": "dft", "known_error": "In our tests against measurements, in r²SCAN, electronic permittivities of main-group and closed-shell compounds were typically 4% too high (65 crystals), and static ones from 20 to 40 were 16% off (20, mostly measured at room temperature)."}, "notes": ["The indices and the reflectance, at normal incidence, hold well below the gap and above the vibrations, and the polarisability is by Clausius and Mossotti's relation. A single permittivity is a mean over directions, and the single index and the reflectance follow from the mean electronic permittivity. The principal indices are listed lowest first, and the birefringence is their spread.", "Tensors have x along a and y in the plane of a and b, and a Born tensor is that of the atom at its site's listed position, with a row for each direction of the field.", "The listed frequencies are harmonic, at Γ and transverse, with each degenerate set given once. Stability away from Γ wasn't calculated.", "The values leave out spin–orbit coupling.", "The remaining notes are on the crystal's structure and ground state.", "Without spin–orbit coupling, the gap in r²SCAN+rVV10 of a halide of Tl or Pb is typically about 10% too narrow.", "With spin–orbit coupling a gap in r²SCAN+rVV10 is usually too narrow, so it needn't be nearer the real one than the gap without."], "values": {"static_permittivity": 26.1, "electronic_permittivity": 4.47, "ionic_permittivity": 21.6, "refractive_index": 2.11, "principal_refractive_indices": [2.089, 2.125, 2.125], "birefringence": 0.037, "reflectance_below_the_gap": 0.128, "electronic_polarisability_Å3_per_formula_unit": 5.21, "static_permittivity_tensor": [[34.0, 0, 0], [0, 34.0, 0], [0, 0, 10.3]], "electronic_permittivity_tensor": [[4.52, 0, 0], [0, 4.52, 0], [0, 0, 4.36]], "born_charges_e": [{"site": "Tl", "mean": 1.89, "tensor": [[1.8, 0, 0], [0, 1.8, 0], [0, 0, 2.08]]}, {"site": "F", "mean": -1.89, "tensor": [[-1.8, 0, 0], [0, -1.8, 0], [0, 0, -2.08]]}], "infrared_active_frequencies_cm-1": [87, 226], "permittivity_that_each_adds": [19.7, 1.96], "other_optical_frequencies_cm-1": [38, 100, 148, 229], "highest_polar_longitudinal_frequency_cm-1": 346}, "measured": ["Measured on TlF (Pbcm): refractive index 2.055 (at 589 nm)."], "structure": {"origin_choice": 2, "cell": {"a": 3.643, "c": 6.131}, "sites": [["Tl", "2c", 0.25, 0.25, 0.2395], ["F", "2c", 0.25, 0.25, 0.6343]], "relaxed_in": "r²SCAN+rVV10", "starting_structure": "a calculated one from the Materials Project"}, "ground_state": {"method": "r²SCAN+rVV10", "program": "dft", "energy_above_hull_meV_per_atom": 0, "magnetic_order": "none"}, "notes_on_the_results": {"notes": ["Of the 21.6 that the ions add to the mean permittivity, 19.7 comes from the vibration at 87 cm⁻¹ (kinetic energy 91% F) and 1.96 from that at 226 cm⁻¹ (91% F). The polar vibrations' mean frequency, weighted by what each adds and taken over inverse squares, is 91 cm⁻¹.", "The lowest optical vibration's kinetic energy is 100% Tl, and the highest one's 100% F.", "The structure's symmetry forbids piezoelectricity."]}, "run_times": {"this_property": ["r²SCAN+rVV10 finite-difference Γ-point phonons with their ground state (4 atoms, 128 k-points): 17 s on 4 vCPUs (Intel Xeon).", "r²SCAN DFPT permittivity and Born charges with their ground state (4 atoms, 128 k-points, further k-points of its own for the field's response): 18 s on 4 vCPUs (Intel Xeon).", "Together these used 2.3 vCPU-minutes."]}}